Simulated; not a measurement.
{"formula": "Rb5AuSb2", "space_group": "R-3m", "property": "Mössbauer parameters", "of": {"nucleus": "197Au"}, "method": {"name": "r²SCAN+rVV10", "program": "dft", "known_error": "Those of linear gold(I) were 11 to 38% too small, and those of square-planar gold(III) up to 1.9 mm/s off, most of all where the measured one is near zero."}, "notes": ["Spin–orbit coupling is left out, which can move the gradients at and beside Au and Sb. In our tests it moved some heavy elements' by next to nothing, and Bi's in Bi₂Se₃ by over half.", "The line was fitted to shifts from −1.47 to +2.45 mm/s, so one outside that range may be further off.", "The remaining notes are on the crystal's structure and ground state.", "The gap in r²SCAN+rVV10 is typically 20 to 30% too narrow, by our tests."], "values": {"sites": {"Au": {"isomer_shift_mm_per_s": null, "quadrupole_splitting_mm_per_s": -5.4, "Vzz_1e21_V_per_m2": -50.9, "asymmetry": 0, "Vzz_axis": "along c (towards a neighbouring Sb)"}}}, "structure": {"cell": {"a": 6.137, "c": 29.273}, "sites": [["Rb", "3a", 0, 0, 0], ["Rb", "6c", 0, 0, 0.1365], ["Rb", "6c", 0, 0, 0.2837], ["Au", "3b", 0, 0, 0.5], ["Sb", "6c", 0, 0, 0.4096]], "relaxed_in": "r²SCAN+rVV10", "starting_structure": "a calculated one from the Alexandria database"}, "ground_state": {"method": "r²SCAN+rVV10", "program": "dft", "energy_above_hull_meV_per_atom": 0, "magnetic_order": "none"}, "notes_on_the_results": {"notes": ["The parameters are for atoms at rest. Velocities are for the γ ray of 77.3 keV. The splitting has the sign of eQVzz, for the ground level's tabulated quadrupole moment Q of +547 mb (Stone, IAEA, INDC(NDS)-0833, 2021).", "At Au the isomer shift comes out as +4.04 mm/s.", "By Löwdin's projections in the DFT code, Au's d orbitals hold 9.79 electrons, and dxy + dx²−y² − (dxz + dyz)/2 − dz² is +0.15, with z along the axis of Vzz. These counts move charge from anions to cations, so they compare only between sites with like neighbours, and to about 0.03 electron. A positive imbalance makes Vzz more positive, but uneven p orbitals, which aren't counted, often outweigh it.", "The isomer shift is against a source in Pt, from the density at the nucleus by a straight line that is fitted to the measured shifts of 12 sites. It misses those by nearly a fifth of their range, so the shift isn't given as a value."]}, "run_times": {"this_property": ["r²SCAN+rVV10 single point with electric field gradients (8 atoms, 108 k-points): 16 s on 4 vCPUs (Intel Xeon).", "r²SCAN+rVV10 single point (8 atoms, 108 k-points): 17 s on 4 vCPUs (AMD EPYC).", "Together these used 2.2 vCPU-minutes."]}}